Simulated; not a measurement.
{"material": "rutile TiO₂ with 1 Ca for Ti and 2 Ta for Ti in 8 formula units, in the lowest arrangement found, stress-free", "wanted": "its energy against competing phases", "series": ["rutile TiO₂ with 1 Ca for Ti in 8 formula units, made neutral, in the lowest arrangement found, stress-free: what makes it neutral changes", "rutile TiO₂ with 1 M for Ti and 2 Ta for Ti in 8 formula units, in the lowest arrangement found, stress-free: M changes", "rutile TiO₂ with 1 Ca for Ti and 2 M for Ti in 8 formula units, in the lowest arrangement found, stress-free: M changes", "rutile TiO₂ with n times 1 Ca for Ti and 2 Ta for Ti, in the lowest arrangement found, stress-free: the share changes"], "method": "Plane-wave PAW DFT in VASP 6.6.1 (a patched build, r10 and r13), at 0 K and without spin, in a neutral periodic cell, Ti₅CaTa₂O₁₆. It has a cutoff of 600 eV, mostly the GW potentials, a correction for Pulay stress, and 16 k-points, moved a quarter of a step off Γ. The learned potential PET-MAD relaxed all 12 distinct arrangements of the added and missing atoms. It then searched for distortions from 202 shaken starts, and PBEsol relaxed its lowest 6 minima and went on from the lowest. The arrangements had two searches, of which the second and longer favoured symmetric ones, and replaced the first only if PBEsol put it 3 meV per formula unit lower. As the cell repeats, its added Ta and Ca atoms form an endless network of sites under 4.7 Å apart. Each functional relaxed the atoms and the lattice itself, and went on downhill wherever a vibration at Γ was unstable, alone or with a strain, whose stiffness was taken from the learned potential. So only distortions with this cell's period were tried. Each other phase has its own search and relaxations, in a cell and on a k-mesh of its own. The α-PbO₂-type cell had no test of its vibrations in DFT. Since the functionals then had different forms of the α-PbO₂-type cell, r²SCAN+rVV10, PBEsol and the LDA each relaxed another functional's form too. HSE06's energies are for the r²SCAN+rVV10 structures, as PBEsol's on a fine k-mesh plus the hybrid's change from it on a coarse one. For the α-PbO₂-type cell it has the lower of two: on the form that r²SCAN+rVV10 kept, and on that functional's relaxation of the one that PBEsol had chosen.", "definitions": "A formula unit is that of the undoped host, TiO₂, with its share of any added or missing atoms. Energies have no zero-point or thermal part, and no surfaces. A cell's framework is the bonds of the cations on Ti's sites, up to 1.3 times each one's mean length. The cell counts as its phase while it keeps most of the ideal framework's bonds, gains few others, and keeps roughly its shape, so it may be tilted, distorted, or rebuilt around a dopant. Coordinations are Hoppe's effective ones.", "known_errors": ["Against measurements, where the first method is judged by marks that were set beforehand.", "The enthalpy from undoped rutile to anatase, brookite and α-PbO₂-type TiO₂, in r²SCAN+rVV10, PBEsol, the LDA and HSE06: 3 changes are off by 169%, 287%, 240% and 305% of their mean size (mark 50%); the sign is right in 0, 0, 0 and 0 of 3 (mark 100%). That misses.", "Every method here puts undoped anatase, brookite and α-PbO₂-type TiO₂ below rutile, though all three are measured to lie above it.", "In four cases, finer k-meshes moved these energies by up to 1.5 meV per formula unit (6% of that difference), and HSE06's by up to 4 meV (1% of that one).", "A doped cell is one arrangement, and not an average over them. So the arrangement, and the cell's shape, can decide the sign of a change, and of a trend with the share.", "The learned potential slightly favours polar forms. Of the first 135 cells that were searched again from another seed, two ended lower, by 1 and 4 meV per formula unit. "], "doubts": ["Some of these results are doubtful; see the notes after them."], "the anatase phase's energy over the rutile one's, in meV per formula unit": {"r²SCAN+rVV10": -4.7, "PBEsol": -61.3, "LDA": -27.5, "HSE06": -99.6, "methods_agree_on_the_sign": "yes"}, "the α-PbO₂-type phase's energy over the rutile one's, in meV per formula unit": {"r²SCAN+rVV10": -65.3, "PBEsol": -50.0, "LDA": -85.6, "HSE06": -30.8, "methods_agree_on_the_sign": "yes"}, "changes": {"from": "rutile TiO₂, stress-free", "the anatase phase's energy over the rutile one's, in meV per formula unit": {"r²SCAN+rVV10": -0.4, "PBEsol": 1.5, "LDA": 7.1, "HSE06": -8.3, "methods_agree_on_the_sign": "no"}, "the α-PbO₂-type phase's energy over the rutile one's, in meV per formula unit": {"r²SCAN+rVV10": -38.7, "PBEsol": -27.6, "LDA": -57.1, "HSE06": -24.6, "methods_agree_on_the_sign": "yes"}}, "each_phase_in_r²SCAN+rVV10": {"rutile": {"space_group": "Cm", "a_b_c_A": [4.7, 4.7, 3.053], "volume_per_formula_unit_A3": 33.7, "mean_bond_A_and_coordination": {"Ti": [1.939, 5.3], "Ta": [1.98, 5.8], "Ca": [2.218, 5.9]}, "framework's_bonds": {"ideal": 48, "lost": 0, "new": 0}, "largest_shift_from_an_ideal_site_A": 0.3, "HSE06_gap_eV": 3.65}, "anatase": {"space_group": "P1", "a_b_c_A": [3.781, 3.857, 10.257], "volume_per_formula_unit_A3": 37.39, "mean_bond_A_and_coordination": {"Ti": [1.933, 5.5], "Ta": [1.971, 5.9], "Ca": [2.275, 5.7]}, "framework's_bonds": {"ideal": 48, "lost": 1, "new": 0}, "largest_shift_from_an_ideal_site_A": 0.69, "HSE06_gap_eV": 3.64}, "α-PbO₂-type": {"space_group": "C2", "a_b_c_A": [4.654, 5.489, 4.994], "volume_per_formula_unit_A3": 31.82, "mean_bond_A_and_coordination": {"Ta": [2.022, 6.3], "Ti": [1.941, 5.5], "Ca": [2.328, 6.9]}, "framework's_bonds": {"ideal": 48, "lost": 0, "new": 4}, "largest_shift_from_an_ideal_site_A": 0.72, "HSE06_gap_eV": 4.37}}, "notes_on_the_results": {"doubts": ["The α-PbO₂-type cell is partly rebuilt, since its framework has 4 bonds that the ideal phase lacks.", "HSE06's energy for the α-PbO₂-type cell isn't for the form that r²SCAN+rVV10 kept, but for another of that functional's relaxed forms, which HSE06 puts 9 meV per formula unit lower."]}, "run_times": ["a search with the learned potential PET-MAD, 3 runs (24 atoms): 94 to 145 s each on 16 vCPUs (AMD EPYC, Intel Xeon).", "a search with the learned potential PET-MAD, 3 runs (24 atoms): 104 to 200 s each on 32 vCPUs (Intel Xeon).", "PBEsol relaxation in VASP, 22 runs (24 atoms): 77 to 872 s each on 16 vCPUs (AMD EPYC, Intel Xeon).", "PBEsol forces on displaced atoms in VASP, 14 runs (24 atoms): 631 to 1,566 s each on 16 vCPUs (AMD EPYC, Intel Xeon).", "r²SCAN+rVV10 relaxation in VASP, 4 runs (24 atoms): 476 to 959 s each on 16 vCPUs (AMD EPYC, Intel Xeon).", "PBEsol permittivity and Born charges by perturbation theory in VASP, 3 runs (24 atoms): 634 to 1,373 s each on 16 vCPUs (AMD EPYC).", "r²SCAN+rVV10 forces on displaced atoms in VASP, 8 runs (24 atoms): 828 to 1,433 s each on 16 vCPUs (AMD EPYC, Intel Xeon).", "LDA relaxation in VASP, 4 runs (24 atoms): 238 to 591 s each on 16 vCPUs (AMD EPYC, Intel Xeon).", "LDA forces on displaced atoms in VASP, 7 runs (24 atoms): 108 to 867 s each on 16 vCPUs (AMD EPYC, Intel Xeon).", "r²SCAN+rVV10 relaxation under constant forces in VASP, 4 runs (24 atoms): 1,096 to 1,952 s each on 16 vCPUs (AMD EPYC).", "r²SCAN+rVV10 levels on a fine mesh in VASP (24 atoms): 669 s on 16 vCPUs (AMD EPYC).", "PBEsol relaxation under constant forces in VASP, 2 runs (24 atoms): 571 to 664 s each on 16 vCPUs (AMD EPYC).", "PBEsol levels on a fine mesh in VASP, 5 runs (24 atoms): 275 to 515 s each on 16 vCPUs (AMD EPYC, Intel Xeon).", "LDA permittivity and Born charges by perturbation theory in VASP (24 atoms): 1,188 s on 16 vCPUs (AMD EPYC).", "LDA relaxation under constant forces in VASP, 2 runs (24 atoms): 446 to 516 s each on 16 vCPUs (AMD EPYC).", "LDA levels on a fine mesh in VASP (24 atoms): 300 s on 16 vCPUs (Intel Xeon).", "HSE06 single point in VASP, 4 runs (24 atoms): 1,089 to 2,588 s each on 32 vCPUs (AMD EPYC, Intel Xeon).", "dielectric-dependent hybrid single point in VASP (24 atoms): 785 s on 32 vCPUs (AMD EPYC)."]}